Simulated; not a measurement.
{"formula": "Ta8Nb3W2", "space_group": "P-1", "property": "relaxed structure and formation energy", "method": {"name": "r²SCAN", "program": "dft", "known_error": "On alloys and other crystals with few anions or none in our tests, it missed measured formation enthalpies by 0.05 eV per atom and volumes by 1.5% on average. Its competing phases and elements may have used any of our builds. Put on one zero, their energies agreed within 0.13 meV per atom in nine of ten, but about one magnetic run in fifty ended in another state."}, "notes": ["A learned potential took the relaxation's first steps, and DFT finished it. No distortion of lower symmetry was looked for, except any that an order of spins or orbitals brings, so the crystal may be unstable against one.", "The values with spin–orbit coupling rest on a further run, with no atom moved. All the others leave it out.", "The hull is built from a list of measured and predicted phases of these elements, in the same method. Most of those were relaxed by a learned potential and then loosely by DFT, which in a few left the potential's cell as it was.", "In our tests the cohesive energies of 22 transition metals missed by 0.4 eV per atom on average, and a compound carries its elements' errors in proportion.", "The states at the Fermi level are averaged over about 0.1 eV.", "A label such as Ta1 counts that element's sites, in the structure's order.", "The formation energy is relative to bcc Ta, bcc Nb and bcc W.", "Our list of phases has no other structure of this formula, so none was compared."], "values": {"formation_energy_eV_per_atom": -0.036, "energy_above_hull_meV_per_atom": 5, "cohesive_energy_eV_per_atom": 7.64, "band_gap_eV": 0.0, "states_at_fermi_level_per_eV_per_atom": 1.04, "unenhanced_sommerfeld_coefficient_mJ_per_K2_per_mol_of_atoms": 2.45, "density_g_per_cm3": 15.15, "volume_Å3_per_atom": 17.65, "magnetic_order": "none", "formation_energy_with_spin_orbit_eV_per_atom": -0.036, "band_gap_with_spin_orbit_eV": 0.0, "states_at_fermi_level_with_spin_orbit_per_eV_per_atom": 1.05, "dimensions_of_bonding": 3, "is_polar": false, "nearest_neighbours_Å": {"Nb–Nb": 2.77, "Ta–W": 2.77}, "neighbours": {"Ta1": "3 W (1 at 2.79, 1 at 2.80 and 1 at 3.30 Å), 8 Ta at 2.84 to 3.28 Å and 3 Nb (1 at 2.86, 1 at 2.87 and 1 at 3.31 Å)", "Ta2": "4 W (2 at 2.77 to 2.81 and 2 at 3.27 to 3.37 Å), 2 Nb at 2.82 and 3.33 Å and 8 Ta at 2.83 to 3.25 Å", "Ta3": "2 W at 2.80 Å, 4 Nb (1 at 2.85, 2 at 2.90 and 1 at 3.31 Å) and 8 Ta at 2.90 to 3.30 Å", "Ta4": "2 W at 2.79 and 3.27 Å, 5 Nb (3 at 2.82 to 2.83 and 2 at 3.31 to 3.33 Å) and 7 Ta at 2.86 to 3.30 Å", "Nb1": "4 Nb (2 at 2.81 and 2 at 3.28 Å) and 10 Ta (6 at 2.82 to 2.90 and 4 at 3.33 Å)", "Nb2": "4 Nb (2 at 2.77 to 2.81 and 2 at 3.28 to 3.35 Å), 9 Ta (6 at 2.82 to 2.90 and 3 at 3.31 Å) and 1 W at 3.34 Å", "W": "11 Ta (7 at 2.77 to 2.81 and 4 at 3.27 to 3.37 Å), 2 W at 2.77 and 3.32 Å and 1 Nb at 3.34 Å"}, "lowest_mixture_of_other_formulas": [{"formula": "Ta3W", "space_group": "Immm", "share_of_atoms": 0.615, "formation_energy_eV_per_atom": -0.064, "structure_is_from": "Alexandria"}, {"formula": "Ta2Nb3", "space_group": "C2/m", "share_of_atoms": 0.385, "formation_energy_eV_per_atom": -0.005, "structure_is_by_analogy": true}], "energy_above_that_mixture_meV_per_atom": 5}, "structure": {"cell": {"a": 5.439, "b": 5.446, "c": 8.03, "alpha": 104.19, "beta": 89.77, "gamma": 95.6}, "sites": [["Ta", "2i", 0.0698, 0.8527, 0.3137], ["Ta", "2i", 0.165, 0.6825, 0.6128], ["Ta", "2i", 0.3161, 0.3869, 0.2377], ["Ta", "2i", 0.4565, 0.0868, 0.8448], ["Nb", "1a", 0, 0, 0], ["Nb", "2i", 0.2244, 0.5442, 0.9255], ["W", "2i", 0.3868, 0.2241, 0.5369]], "relaxed_in": "r²SCAN", "before_relaxation": {"source": "a calculated one from the Alexandria database", "space_group": "P-1", "cell": {"a": 5.454, "b": 5.485, "c": 8.054, "alpha": 104.26, "beta": 90.21, "gamma": 95.22}, "sites": [["Ta", "2i", 0.0692, 0.8521, 0.3133], ["Ta", "2i", 0.1647, 0.6832, 0.6127], ["Ta", "2i", 0.3144, 0.3867, 0.2373], ["Ta", "2i", 0.458, 0.086, 0.8447], ["Nb", "1a", 0, 0, 0], ["Nb", "2i", 0.2252, 0.5439, 0.9248], ["W", "2i", 0.3868, 0.2244, 0.5369]]}}, "notes_on_the_results": {"notes": ["The relaxed crystal is itself among the listed phases, one from Alexandria.", "No lower state came from starting with parallel or opposed spins."]}, "run_times": {"relaxation_and_ground_state": ["The learned potential PET-MAD, first guess at the structure, which DFT may not use (13 atoms): 17 s on 4 vCPUs (AMD EPYC).", "r²SCAN single point (13 atoms, 48 k-points, spin-polarised): 30 s on 4 vCPUs (AMD EPYC).", "r²SCAN single point, 22 runs (13 atoms): from 10 s to 30 s (both of those: 168 k-points, spin-polarised, light settings) on 16 vCPUs, summing to 7.4 min.", "r²SCAN relaxation, 2 runs (13 atoms): 34 s (400 k-points, 4 steps) and 35 s (196 k-points, 7 steps) on 16 vCPUs (AMD EPYC).", "r²SCAN single point with band energies (13 atoms, 196 k-points, bands at 484 k-points): 34 s on 16 vCPUs (AMD EPYC).", "r²SCAN single point with density of states (13 atoms, 90 k-points, 720-point k-mesh for the density of states): 19 s on 16 vCPUs (AMD EPYC).", "r²SCAN+SOC single point with density of states (13 atoms, 90 k-points, 720-point k-mesh for the density of states): 92 s on 16 vCPUs (AMD EPYC).", "Together these used 3.0 vCPU-hours."]}}